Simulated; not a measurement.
{"formula": "Y2Ge", "space_group": "P-62m", "property": "relaxed structure and formation energy", "method": {"name": "r²SCAN", "program": "dft", "known_error": "On alloys and other crystals with few anions or none in our tests, it missed measured formation enthalpies by 0.05 eV per atom and volumes by 1.5% on average. Its competing phases and elements may have used one too. Put on one zero, their energies agreed within 0.13 meV per atom in nine of ten, but about one magnetic run in fifty ended in another state."}, "notes": ["A learned potential took the relaxation's first steps, and DFT finished it. No distortion of lower symmetry was looked for, except any that an order of spins or orbitals brings, so the crystal may be unstable against one.", "The hull is built from a list of measured and predicted phases of these elements, in the same method. Most of those were relaxed by a learned potential and then loosely by DFT, which in a few left the potential's cell as it was.", "In our tests the cohesive energies of 22 transition metals missed by 0.4 eV per atom on average, and a compound carries its elements' errors in proportion.", "The states at the Fermi level are averaged over about 0.1 eV.", "A label such as Y1 counts that element's sites, in the structure's order.", "The formation energy is relative to hcp Y (ferromagnetic in r²SCAN, unlike the real metal; the moments lower it by about 40 meV per atom) and diamond Ge.", "Our list of phases has no other structure of this formula, so none was compared.", "r²SCAN can give a metal moments that are too large, or that the real one lacks, and can choose the wrong order."], "structure": {"cell": {"a": 7.931, "c": 4.27}, "sites": [["Y", "3f", 0.4097, 0, 0], ["Y", "3g", 0.7452, 0, 0.5], ["Ge", "1a", 0, 0, 0], ["Ge", "2d", "1/3", "2/3", 0.5]], "relaxed_in": "r²SCAN", "before_relaxation": {"source": "a calculated one from the Open Quantum Materials Database", "space_group": "P-62m", "cell": {"a": 7.983, "c": 4.193}, "sites": [["Y", "3f", 0.4035, 0, 0], ["Y", "3g", 0.7385, 0, 0.5], ["Ge", "1a", 0, 0, 0], ["Ge", "2d", "1/3", "2/3", 0.5]]}}, "values": {"formation_energy_eV_per_atom": -0.786, "energy_above_hull_meV_per_atom": 38, "cohesive_energy_eV_per_atom": 4.83, "band_gap_eV": 0.0, "states_at_fermi_level_per_eV_per_atom": 0.32, "unenhanced_sommerfeld_coefficient_mJ_per_K2_per_mol_of_atoms": 0.76, "density_g_per_cm3": 5.36, "volume_Å3_per_atom": 25.85, "magnetic_order": "ferromagnetic", "kind_of_order_is_decided_in_this_method": true, "net_moment_μB_per_formula_unit": 1.98, "dimensions_of_bonding": 3, "is_polar": false, "nearest_neighbours_Å": {"Y–Ge": 2.94}, "neighbours": {"Y1": "5 Ge (4 at 3.21 and 1 at 3.25 Å) and 6 Y (2 at 3.41 and 4 at 3.55 Å)", "Y2": "4 Ge (2 at 2.94 and 2 at 3.00 Å) and 8 Y (2 at 3.41, 2 at 3.50 and 4 at 3.55 Å)", "Ge1": "9 Y (6 at 2.94 and 3 at 3.25 Å) [tricapped trigonal prism]", "Ge2": "9 Y (3 at 3.00 and 6 at 3.21 Å)"}, "lowest_mixture_of_other_formulas": [{"formula": "Y5Ge3", "space_group": "P6_3/mcm", "share_of_atoms": 0.889, "formation_energy_eV_per_atom": -0.927, "structure_is_from": "the Materials Project"}, {"formula": "Y", "share_of_atoms": 0.111}], "energy_above_that_mixture_meV_per_atom": 38}, "run_times": {"relaxation_and_ground_state": ["The learned potential PET-MAD, first guess at the structure, which DFT may not use (9 atoms): 15 s on 4 vCPUs (Intel Xeon).", "r²SCAN single point, 7 runs (9 atoms): from 11 s (54 k-points, spin-polarised) to 52 s (225 k-points, spin-polarised, light settings) on 4 vCPUs, summing to 3.3 min.", "r²SCAN single point, 6 runs (spin-polarised): from 15 s (9 atoms, 588 k-points) to 66 s (18 atoms, 5×5×5 k-mesh, light settings) on 16 vCPUs (AMD EPYC), summing to 4.0 min.", "r²SCAN relaxation (9 atoms, 225 k-points, spin-polarised, 5 steps): 31 s on 4 vCPUs (AMD EPYC 9R45).", "r²SCAN relaxation (18 atoms, 84 k-points, spin-polarised, 6 steps): 57 s on 16 vCPUs (AMD EPYC).", "r²SCAN single point (9 atoms, 225 k-points, spin-polarised, light settings): 75 s on 4 vCPUs (AMD EPYC).", "r²SCAN single point (18 atoms, 162 k-points, spin-polarised, light settings): 6.5 min on 16 vCPUs (AMD EPYC).", "r²SCAN single point with band energies, 2 runs (9 atoms, 588 k-points, spin-polarised): 41 s (bands at 16 k-points) and 2.1 min (bands at 116 k-points) on 4 vCPUs.", "Together these used 3.6 vCPU-hours."]}}